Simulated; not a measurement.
{"material": "amorphous SiO₂/largely crystalline HfO₂ with an oxide layer of Th", "family": "dipole layers between amorphous silica and largely crystalline hafnia", "design": {"dopant": "Th", "codopant": null, "share": 50}, "added_cations_1e14_per_cm2": {"Th": 7.26}, "method": "Learned potentials made this structure. NEP89 quenched the two films, and PET-MAD relaxed them, and then, with every mass set to 25 u, melted the middle of the stack at 5000 K, held it at 3200 K for 4.5 ps, cooled it to 1400 K in 9 ps and then to 100 K, and relaxed it. r²SCAN at 500 eV (PAW, Γ point, dipole correction) then relaxed it for up to 12 steps, towards 0.12 eV/Å. Atoms tagged 0 stayed where the potentials put them, and those tagged 2 moved as one body. The undoped stacks' and crystalline oxides' values were calculated beforehand in the DFT code, with the same PAW files. A threshold shift is the vacuum step of a blank, which is the same stack with a layer of HfO₂, less this stack's.", "check_against_measurements": "This method missed its check: for six elements, differences between mean shifts were 0.32 V off, where 0.25 was allowed and predicting no change gives 0.44. That supports a large change's direction, and not its size. The other quantities are unchecked. No measured shift was compared for Th.", "limits": "There is no silicon channel, gate metal or fixed charge, and the layer was put at the interface by hand. The potentials have no explicit long-range electrostatics. PET-MAD's energies favour large dipoles more than r²SCAN's do, so it probably exaggerates differences between layers. The slab's free faces can set its gap. The melt's height is fixed by an assumed volume for each oxide, which the added thickness mostly repeats.", "note": "This is one small glass. Its step scatters from glass to glass by 0.6 to 1.2 V, depending on the layer, so only the mean of many is a prediction. A state's shares are as the DFT code divides it among the atoms, and another division would give other shares.", "zero_of_the_shifts": "The blank only adds HfO₂ to HfO₂, which should shift nothing, yet its vacuum step lies 0.26 ± 0.05 V from that of the stack with no layer, for an unknown cause. So the zero of these shifts is unsure by about that much, and those from the blank were mostly more negative than the measured ones.", "threshold_shift_of_all_cells_V": {"mean": -0.469, "standard_error": 0.066, "cells": 127, "mean_from_the_stack_with_no_layer": -0.197}, "r2SCAN": {"vacuum_step_hafnia_less_silica_eV": -0.946, "slab_gap_eV": 4.526, "highest_filled_state_shares": {"O": 0.89, "Si": 0.0, "Hf": 0.02, "Th": 0.08}, "lowest_empty_state_shares": {"O": 0.41, "Si": 0.0, "Hf": 0.59, "Th": 0.01}, "threshold_shift_V": -0.639, "largest_force_left_eV_per_angstrom": 0.489, "dopants": {"Th": {"effective_coordination_number": 6.14, "oxygen_bond_angstrom": 2.363, "share_of_its_oxygens_on_Si": 0.3, "share_of_its_oxygens_on_Hf": 0.5}}, "Si_O_Si_bridges": 44, "oxygens_on_one_Si": 8, "O_O_bonds": 0}, "structure_from_the_learned_potentials": {"cell_angstrom": [10.5, 10.5, 30.0], "elements": "O O Si O O O O Si O O O Si O O O Si O Si Si O O O O O O O Si O Si Si O O O Si O O Si O Si O Si O O O O Si O O Si O Si O O O O Si O O Si O O Si Si O O Si Si O Si Si O O O Hf O Hf O Hf Hf Hf Hf Hf O O O O O Hf O O O O O O O Hf O Hf O Hf O Hf O O Hf O Hf O Hf O O O Hf O O O O Hf O O O O O Hf O Hf Hf O O O Hf O Hf O O O O Hf O Hf O O O O O O O Th O Th O Th Th O O O O O O O Th O O Th O Th O Th", "tags": "011101100111100111110100110110010101000001100110000011000111101100001101111222121222221211121211222122211122121111222122121211211211111122222121111111111111111111111111", "positions_angstrom": [[8.967, 6.445, 8.471], [1.432, 1.972, 12.486], [3.502, 5.256, 13.656], [4.964, 6.814, 10.012], [9.405, 0.626, 8.357], [10.077, 4.627, 13.298], [9.296, 4.956, 10.669], [9.169, 3.607, 6.602], [5.308, 5.463, 5.643], [7.548, 4.334, 12.81], [7.158, 9.175, 12.63], [7.505, 7.682, 12.138], [3.941, 8.229, 12.019], [7.286, 8.563, 8.234], [1.901, 3.538, 7.884], [0.825, 0.513, 12.286], [8.26, 0.297, 10.679], [2.069, 4.386, 9.259], [9.571, 10.404, 9.796], [2.803, 9.491, 9.974], [4.008, 9.13, 7.724], [3.677, 4.665, 9.371], [6.119, 5.39, 8.076], [0.86, 5.498, 9.144], [5.103, 0.117, 11.757], [7.055, 1.198, 12.976], [3.455, 10.267, 8.719], [8.982, 2.6, 11.666], [2.539, 8.838, 11.425], [6.698, 5.622, 6.524], [3.082, 10.198, 5.562], [0.328, 0.286, 10.742], [2.336, 0.606, 7.895], [6.108, 10.303, 13.0], [7.866, 4.524, 6.177], [3.922, 5.626, 12.121], [9.377, 0.523, 6.73], [7.292, 7.122, 6.168], [1.704, 3.716, 6.281], [3.676, 7.601, 5.428], [1.979, 0.696, 6.3], [2.163, 10.04, 12.487], [6.144, 6.854, 12.428], [3.804, 6.419, 7.608], [4.608, 0.813, 9.242], [2.518, 3.002, 11.954], [6.421, 2.146, 10.682], [8.884, 2.026, 6.278], [8.414, 7.812, 9.145], [9.402, 3.874, 8.187], [4.685, 5.792, 8.799], [0.396, 0.261, 6.153], [1.775, 3.702, 10.694], [1.793, 1.686, 18.599], [2.661, 4.949, 5.718], [9.754, 5.168, 9.092], [0.123, 4.007, 5.92], [3.875, 7.739, 16.836], [7.745, 1.595, 11.484], [4.823, 5.106, 14.59], [7.704, 7.542, 10.549], [7.172, 8.71, 6.601], [9.012, 4.201, 12.113], [3.889, 2.352, 11.378], [8.358, 9.813, 6.232], [4.127, 9.036, 6.107], [3.829, 6.07, 6.025], [2.122, 2.226, 5.724], [4.765, 6.885, 11.614], [4.984, 1.369, 10.722], [5.762, 9.239, 5.935], [9.644, 8.825, 9.446], [9.048, 4.33, 18.741], [7.343, 8.284, 19.339], [1.016, 8.796, 14.755], [3.856, 9.394, 23.037], [0.355, 5.512, 24.517], [2.103, 1.557, 24.141], [5.58, 0.511, 20.428], [7.352, 4.15, 23.047], [3.86, 8.646, 18.694], [2.105, 6.809, 24.145], [9.094, 5.56, 22.566], [7.356, 7.958, 24.572], [9.092, 0.309, 22.554], [0.354, 7.955, 24.568], [3.94, 9.634, 20.839], [0.354, 4.146, 23.043], [4.142, 10.256, 17.138], [2.141, 0.727, 15.657], [7.314, 1.647, 20.728], [5.607, 8.279, 22.756], [7.305, 9.607, 20.947], [2.103, 5.559, 22.562], [0.295, 6.83, 20.609], [0.527, 8.39, 19.27], [7.352, 2.705, 24.57], [7.354, 9.396, 23.037], [9.101, 3.033, 22.754], [9.164, 5.67, 20.348], [9.103, 8.279, 22.753], [0.353, 9.395, 23.039], [7.349, 0.263, 24.512], [0.243, 4.306, 20.872], [9.116, 8.039, 16.761], [0.342, 9.635, 20.87], [9.1, 1.559, 24.14], [5.602, 3.033, 22.756], [2.128, 0.602, 20.395], [5.606, 5.562, 22.564], [3.859, 4.79, 20.838], [7.069, 8.02, 17.246], [0.281, 3.005, 18.985], [9.193, 7.104, 18.648], [3.856, 0.26, 24.51], [2.106, 3.03, 22.751], [0.354, 2.703, 24.563], [9.079, 0.493, 20.433], [5.601, 0.31, 22.552], [3.855, 7.954, 24.568], [5.469, 1.911, 15.865], [2.104, 8.28, 22.753], [9.734, 6.564, 15.604], [5.606, 6.809, 24.15], [2.133, 9.702, 18.969], [7.419, 3.013, 19.233], [5.602, 1.556, 24.14], [1.677, 4.443, 18.765], [8.446, 2.452, 15.146], [0.346, 0.262, 24.51], [5.705, 5.555, 20.447], [8.523, 9.849, 15.95], [1.982, 5.55, 20.342], [5.789, 9.625, 18.904], [8.937, 9.544, 19.012], [8.98, 1.766, 18.772], [7.351, 5.513, 24.528], [9.103, 6.81, 24.149], [3.851, 2.702, 24.57], [3.854, 4.146, 23.044], [2.101, 0.307, 22.557], [0.32, 1.645, 20.595], [3.854, 5.512, 24.519], [2.397, 7.255, 19.3], [1.391, 7.736, 11.561], [7.189, 4.742, 15.979], [2.47, 6.329, 14.254], [3.081, 9.31, 15.182], [0.163, 2.812, 16.808], [3.712, 2.209, 17.631], [5.376, 10.024, 14.418], [0.407, 6.994, 13.458], [5.317, 5.868, 16.907], [2.847, 3.798, 13.334], [3.958, 4.23, 17.02], [6.018, 1.674, 18.468], [8.797, 7.226, 12.926], [5.248, 7.087, 19.2], [6.063, 4.542, 18.734], [3.907, 1.629, 20.083], [10.425, 0.592, 15.653], [7.395, 4.292, 20.898], [10.245, 0.325, 13.447], [6.389, 0.027, 16.684], [7.435, 6.787, 20.64], [6.388, 3.316, 14.389], [0.299, 8.925, 17.282], [9.461, 4.288, 15.781]]}, "structure_after_r2SCAN": {"cell_angstrom": [10.5, 10.5, 30.0], "elements": "O O Si O O O O Si O O O Si O O O Si O Si Si O O O O O O O Si O Si Si O O O Si O O Si O Si O Si O O O O Si O O Si O Si O O O O Si O O Si O O Si Si O O Si Si O Si Si O O O Hf O Hf O Hf Hf Hf Hf Hf O O O O O Hf O O O O O O O Hf O Hf O Hf O Hf O O Hf O Hf O Hf O O O Hf O O O O Hf O O O O O Hf O Hf Hf O O O Hf O Hf O O O O Hf O Hf O O O O O O O Th O Th O Th Th O O O O O O O Th O O Th O Th O Th", "tags": "011101100111100111110100110110010101000001100110000011000111101100001101111222121222221211121211222122211122121111222122121211211211111122222121111111111111111111111111", "positions_angstrom": [[8.967, 6.445, 8.471], [1.39, 1.966, 12.486], [3.476, 5.296, 13.405], [4.916, 6.932, 9.913], [9.405, 0.626, 8.357], [10.188, 4.465, 13.135], [9.254, 4.894, 10.651], [9.169, 3.607, 6.602], [5.308, 5.463, 5.643], [7.707, 3.97, 13.006], [7.388, 9.096, 12.404], [7.483, 7.535, 12.059], [3.798, 8.242, 12.006], [7.286, 8.563, 8.234], [1.901, 3.538, 7.884], [0.739, 0.523, 12.295], [8.153, 0.274, 10.562], [2.074, 4.386, 9.248], [9.525, 10.402, 9.789], [2.75, 9.484, 9.931], [4.008, 9.13, 7.724], [3.686, 4.658, 9.358], [6.119, 5.39, 8.076], [0.86, 5.498, 9.144], [5.197, 0.006, 11.696], [7.112, 1.078, 12.923], [3.455, 10.267, 8.719], [9.027, 2.494, 11.509], [2.393, 8.822, 11.349], [6.698, 5.622, 6.524], [3.082, 10.198, 5.562], [0.254, 0.309, 10.748], [2.336, 0.606, 7.895], [6.271, 10.121, 12.862], [7.866, 4.524, 6.177], [3.768, 5.668, 11.845], [9.377, 0.523, 6.73], [7.292, 7.122, 6.168], [1.704, 3.716, 6.281], [3.676, 7.601, 5.428], [1.979, 0.696, 6.3], [2.068, 10.029, 12.41], [6.018, 6.9, 12.336], [3.804, 6.419, 7.608], [4.608, 0.813, 9.242], [2.504, 2.927, 11.906], [6.392, 2.17, 10.718], [8.884, 2.026, 6.278], [8.414, 7.812, 9.145], [9.402, 3.874, 8.187], [4.685, 5.792, 8.799], [0.396, 0.261, 6.153], [1.781, 3.636, 10.647], [1.356, 1.079, 17.952], [2.661, 4.949, 5.718], [9.754, 5.168, 9.092], [0.123, 4.007, 5.92], [3.696, 7.435, 16.395], [7.731, 1.552, 11.441], [4.88, 5.293, 14.172], [7.692, 7.359, 10.483], [7.172, 8.71, 6.601], [9.043, 4.053, 12.052], [3.874, 2.22, 11.41], [8.358, 9.813, 6.232], [4.127, 9.036, 6.107], [3.829, 6.07, 6.025], [2.122, 2.226, 5.724], [4.66, 6.951, 11.499], [5.006, 1.302, 10.729], [5.762, 9.239, 5.935], [9.626, 8.818, 9.479], [8.897, 4.05, 18.2], [7.052, 7.914, 18.897], [1.024, 8.646, 14.622], [3.684, 8.975, 22.498], [0.183, 5.094, 23.978], [1.931, 1.139, 23.602], [5.29, 0.242, 19.914], [7.18, 3.731, 22.508], [3.757, 8.356, 18.224], [1.933, 6.391, 23.606], [8.922, 5.142, 22.027], [7.184, 7.539, 24.033], [8.92, -0.109, 22.015], [0.182, 7.537, 24.029], [3.76, 9.258, 20.352], [0.182, 3.728, 22.504], [4.041, 9.928, 16.77], [2.163, 0.539, 15.318], [7.106, 1.264, 20.152], [5.435, 7.861, 22.218], [7.236, 9.193, 20.462], [1.931, 5.14, 22.023], [0.215, 6.316, 20.141], [0.528, 7.831, 18.822], [7.18, 2.286, 24.031], [7.182, 8.977, 22.499], [8.929, 2.615, 22.215], [8.989, 5.329, 19.862], [8.931, 7.861, 22.214], [0.181, 8.976, 22.5], [7.176, -0.156, 23.973], [0.088, 3.863, 20.294], [8.838, 7.726, 16.406], [0.073, 9.174, 20.264], [8.928, 1.141, 23.601], [5.43, 2.615, 22.217], [1.847, 0.19, 19.847], [5.433, 5.143, 22.025], [3.725, 4.348, 20.352], [6.843, 7.503, 16.802], [0.096, 2.605, 18.495], [9.01, 6.936, 18.401], [3.684, -0.159, 23.972], [1.934, 2.612, 22.212], [0.182, 2.284, 24.024], [8.801, 0.076, 19.834], [5.429, -0.108, 22.013], [3.682, 7.536, 24.029], [4.956, 1.37, 15.248], [1.932, 7.862, 22.214], [9.704, 6.208, 15.449], [5.434, 6.39, 23.611], [1.997, 9.226, 18.497], [7.227, 2.696, 18.66], [5.43, 1.137, 23.602], [1.768, 3.768, 18.277], [7.589, 2.047, 15.61], [0.174, -0.156, 23.971], [5.554, 5.185, 19.954], [8.455, 9.434, 15.425], [1.879, 5.021, 19.808], [5.589, 9.34, 18.496], [8.215, 9.45, 18.165], [8.81, 1.448, 18.254], [7.179, 5.094, 23.989], [8.931, 6.392, 23.61], [3.679, 2.284, 24.031], [3.682, 3.728, 22.505], [1.929, -0.111, 22.019], [0.088, 1.224, 20.097], [3.682, 5.094, 23.98], [2.313, 6.728, 18.773], [1.249, 7.729, 11.474], [6.974, 4.609, 15.662], [2.43, 6.312, 14.048], [3.199, 9.112, 14.798], [-0.071, 2.52, 16.311], [3.374, 1.814, 16.972], [5.574, 9.582, 14.204], [0.317, 6.859, 13.392], [5.171, 5.687, 16.488], [2.949, 3.761, 13.236], [4.188, 3.684, 16.109], [5.716, 1.451, 18.001], [8.652, 6.901, 12.91], [5.1, 6.796, 18.807], [5.877, 4.238, 18.249], [3.562, 1.228, 19.523], [10.5, 0.138, 15.724], [7.24, 3.883, 20.368], [10.176, 0.342, 13.458], [6.537, -0.028, 16.338], [7.247, 6.382, 20.202], [5.891, 3.089, 14.321], [-0.016, 8.654, 17.052], [9.091, 3.96, 15.354]]}, "run_times": ["melt and quench of 2 cells with the learned potential PET-MAD, 64 runs (168 atoms): 2,776 to 5,001 s each on 4 vCPUs (AMD EPYC, Intel Xeon).", "r²SCAN relaxation, 127 runs (168 atoms): 162 to 802 s each on 16 vCPUs (AMD EPYC, Intel Xeon).", "HSE06 single point, 4 runs (168 atoms): 509 to 933 s each on 16 vCPUs (AMD EPYC, Intel Xeon)."]}